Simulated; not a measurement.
{"formula": "Co2AuTe4", "space_group": "Fd-3m", "property": "plasma frequency and Fermi velocity", "method": {"name": "r²SCAN", "program": "The DFT code and BoltzTraP2 26.3.1", "known_error": "In our tests on 28 metals, its plasma frequencies missed the measured ones by 13% in the median and were mostly too high, most of all in the magnets Fe and FeSn, at 1.7 and 2.6 times the measured."}, "notes": ["BoltzTraP2 interpolated the bands from 35 irreducible k-points. The sums over the Fermi surface are at 300 K, without spin–orbit coupling. The plasma frequency is Drude's, unscreened. All electrons are taken to have one mean free path λ, which isn't calculated. Correlations that make electrons heavier are left out."], "values": {"plasma_frequency_eV": 3.1, "rms_fermi_velocity_1e5_m_per_s": 5.3, "resistivity_times_mean_free_path_1e-16_ohm_m2": 27.7}, "structure": {"origin_choice": 2, "cell": {"a": 10.913}, "sites": [["Co", "16c", 0, 0, 0], ["Au", "8b", 0.375, 0.375, 0.375], ["Te", "32e", 0.2336, 0.2336, 0.2336]], "relaxed_in": "r²SCAN", "starting_structure": "a calculated one from the Alexandria database"}, "ground_state": {"method": "r²SCAN", "program": "dft", "energy_above_hull_meV_per_atom": 0, "magnetic_order": "none"}, "notes_on_the_results": {"notes": ["On their own k-mesh, these sums have 0.30 states per eV and atom at the Fermi level."]}, "run_times": {"this_property": ["r²SCAN single point with band energies, 2 runs (14 atoms, 5×5×5 k-mesh): 14 s (bands at 16 k-points) and 21 s (bands at 35 k-points) on 4 vCPUs (AMD EPYC).", "r²SCAN single point with band energies (14 atoms, 5×5×5 k-mesh, bands at 320 k-points): 29 s on 16 vCPUs (AMD EPYC).", "BoltzTraP2, band interpolation and Boltzmann transport, 2 runs (14 atoms): 4 s (4 bands, 35 irreducible k-points) and 5 s (5 bands, 16 irreducible k-points) on 4 vCPUs (AMD EPYC).", "Together these used 11 vCPU-minutes."]}}